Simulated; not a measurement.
{"formula": "CuO", "space_group": "P4_2/mmc", "property": "barrier to an ion's migration", "of": {"ion": "Cu", "charge": 2, "mechanism": "interstitial", "path": "the easiest"}, "method": {"name": "r²SCAN in a supercell, on paths from nudged elastic bands in the learned potential PET-OMat", "program": "The DFT code, with UPET 0.3.1 and ASE 3.30 for the paths", "known_error": "For insulators' own interstitials we have compared only four barriers with measurements, and plain r²SCAN was 0.2 to 0.4 eV too low for F in three fluorites, and 0.06 for Ag in AgBr; none of those tests was on a magnet."}, "notes": ["Those differ slightly, which adds to the error of any difference between the runs, and can by itself fail a check.", "For such a defect a potential can be much farther from DFT than for a simple ion in a salt.", "The remaining notes are on the crystal's structure and ground state.", "A real form can lie above another if it is made at high pressure or temperature. DFT can also misrank two forms, as r²SCAN puts rutile above anatase, and hcp Co above bcc.", "r²SCAN binds monovalent Cu in oxides too weakly against divalent Cu and the metal, by about 0.1 eV for each Cu atom in our test against measurement. So it makes Cu₂O unstable against CuO and Cu, though the real one is stable.", "r²SCAN can choose the wrong magnetic order, or give one to a crystal that really has none."], "caution": "The crystal's structure or ground state is in some doubt; see the notes after the results.", "structure": {"cell": {"a": 2.894, "c": 5.141}, "sites": [["Cu", "2c", 0, 0.5, 0], ["O", "2e", 0, 0, 0.25]], "relaxed_in": "r²SCAN", "starting_structure": "a measured one from the Crystallography Open Database"}, "values": {"barrier_eV": null}, "ground_state": {"method": "r²SCAN", "program": "dft", "energy_above_hull_meV_per_atom": 9, "magnetic_order": "antiferromagnetic"}, "notes_on_the_results": {"notes": ["No barrier is given, since with the charge of Cu as a simple ion, the interstitial's supercell has no gap left, so either that isn't its charge, a level of the interstitial's own is partly filled, or the supercell is too small.", "The search ran in the learned potential PET-OMat, in a supercell of 72 atoms that repeats every 10.1 Å, with the crystal's lattice held. The interstitial is made by adding Cu²⁺, against a uniform background charge.", "As the potential relaxes it in this supercell, without DFT, the interstitial is a pair of Cu atoms 2.34 Å apart that share one Cu site.", "Energies are counted from the interstitial's lowest form, and the potential's values, in the same supercell, are in brackets. Those, and the lengths of the hops, come from structures that the potential relaxed and DFT didn't. The hop calculated in r²SCAN is one in which 3 atoms move together, by 2.06, 1.17 and 1.17 Å, with its saddle at 0.21 eV (0.90).", "DFT's steps broke off before they had settled the saddle at 0.21 eV, so that energy is only the last step's, and is no result. The potential's own energies, on structures that it relaxed and DFT didn't, give 0.90 eV in this supercell. Taken as they stand, DFT's give a path in the (110) plane at 0.21 eV. That figure comes from a run that broke down, so it is no result.", "In the supercell the potential has 0.90 eV for the saddle that limits its own easiest path, and on the same structures, with no atom moved, a second potential, MACE-MPA-0, has 0.89 eV.", "The remaining notes are on the crystal's structure and ground state.", "Its volume ends 6% larger than in the measured structure from which it began, which is beyond the usual error.", "The crystal's relaxation began in space group C2/c with 4 atoms in the primitive cell, and ended within 0.03 Å of the higher symmetry of space group P4_2/mmc.", "The crystal lies 9 meV per atom above another structure of this formula, one from the Materials Project in space group C2/c. That structure was calculated in its measured magnetic order, which our search of orders doesn't reach.", "Without a U, the gap in r²SCAN of a compound with moments on an open d shell can be several times too narrow."]}, "run_times": {"this_property": ["The learned potential PET-OMat, relaxations and nudged elastic bands for an interstitial's hops (73 atoms, at least 6 paths, minima and saddles relaxed again with 289 atoms): 11 min on 16 vCPUs (Intel Xeon).", "The learned potential PET-OMat, finite-difference Hessian to precondition DFT's steps, 2 runs (73 atoms): 42 to 43 s each on 4 vCPUs (AMD EPYC).", "r²SCAN single point, 6 runs (73 atoms, 4 k-points, spin-polarised, charged cell): 20 to 53 s each on 16 vCPUs, summing to 3.5 min.", "r²SCAN single point, 7 runs (73 atoms, 4 k-points, spin-polarised, charged cell): 7.9 to 15 min each on 16 vCPUs, summing to 86 min.", "Together these used 27 vCPU-hours."]}}